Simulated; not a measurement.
{"formula": "Ca2Ni3O8", "space_group": "C2/m", "property": "band gap under pressure", "method": {"name": "r²SCAN+U (U = 2.4 eV on Ni), from cells of slightly less and more volume with the shape and atoms relaxed, at 0 K", "program": "dft", "known_error": "In our tests of r²SCAN on nine mostly stiff crystals without moments, the gap's dE/d ln V was on average 1.0 eV from the measured one and its dE/dP 7 meV per GPa, though a soft crystal's error per GPa can be many times that."}, "notes": ["The remaining notes are on the crystal's structure and ground state.", "In a compound of low-spin Fe, Co or Ni without moments, the gap in r²SCAN+U can be too wide as well as too narrow."], "caution": "The crystal's structure or ground state is in some doubt; see the notes after the results.", "values": {"gap_slope_with_pressure_meV_per_GPa": 8.3, "gap_slope_with_log_volume_eV": -1.21, "least_direct_gap_slope_with_log_volume_eV": -1.23, "hydrostatic_bulk_modulus_GPa": 146}, "structure": {"cell": {"a": 10.895, "b": 5.728, "c": 4.875, "beta": 109.3}, "sites": [["Ca", "4i", 0.2767, 0, 0.8336], ["Ni", "2a", 0, 0, 0], ["Ni", "4h", 0, 0.2528, 0.5], ["O", "4i", 0.0944, 0, 0.3994], ["O", "4i", 0.3989, 0, 0.5386], ["O", "8j", 0.0987, 0.2231, 0.8891]], "relaxed_in": "r²SCAN+U (U = 2.4 eV on Ni)", "starting_structure": "a calculated one from the Materials Project"}, "ground_state": {"method": "r²SCAN+U", "program": "dft", "energy_above_hull_meV_per_atom": 29, "band_gap_eV": 1.15, "magnetic_order": "none"}, "notes_on_the_results": {"notes": ["With 2% less and more volume (steps of 0.02 in ln V), and the shape and atoms relaxed, the pressure changes by +3.05 and −2.80 GPa, which is a bulk modulus of 146 GPa. Each 1% of volume changes a by 0.41%, b by 0.34% and c by 0.26%, and the angles too.", "The r²SCAN+U gap changes by +24 meV when squeezed and by −25 meV when stretched, so dE/d ln V is −1.21 eV and dE/dP is 8.3 meV per GPa.", "The least direct gap changes by +24 meV when squeezed and by −25 meV when stretched, so its dE/d ln V is −1.23 eV and its dE/dP is 8.4 meV per GPa.", "The remaining notes are on the crystal's structure and ground state.", "Learned potentials relaxed some other structures of this formula and put them higher, and DFT didn't calculate them, so one may still be lower."]}, "run_times": {"this_property": ["r²SCAN+U relaxation in a fixed cell, 7 runs (13 atoms, 300 k-points): from 10 s (3 steps) to 24 s (4 steps) on 16 vCPUs (AMD EPYC), summing to 1.9 min.", "r²SCAN+U single point with band energies, 3 runs (13 atoms, 300 k-points, bands at 80 k-points): 9 to 10 s each on 16 vCPUs (AMD EPYC), summing to 29 s.", "Together these used 38 vCPU-minutes."]}}